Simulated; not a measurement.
{"formula": "La2Pt3CuSn4", "space_group": "P-4m2", "property": "plasma frequency and Fermi velocity", "method": {"name": "r²SCAN", "program": "The DFT code and BoltzTraP2 26.3.1", "known_error": "In our tests on 28 metals, its plasma frequencies missed the measured ones by 13% in the median and were mostly too high, most of all in the magnets Fe and FeSn, at 1.7 and 2.6 times the measured."}, "notes": ["BoltzTraP2 interpolated the bands from 228 irreducible k-points. The sums over the Fermi surface are at 300 K, without spin–orbit coupling. The plasma frequency is Drude's, unscreened. All electrons are taken to have one mean free path λ, which isn't calculated. Correlations that make electrons heavier are left out."], "structure": {"cell": {"a": 4.568, "c": 10.767}, "sites": [["La", "2g", 0, 0.5, 0.2406], ["Pt", "1a", 0, 0, 0], ["Pt", "2g", 0, 0.5, 0.6298], ["Cu", "1b", 0.5, 0.5, 0], ["Sn", "1c", 0.5, 0.5, 0.5], ["Sn", "1d", 0, 0, 0.5], ["Sn", "2g", 0, 0.5, 0.874]], "relaxed_in": "r²SCAN", "starting_structure": "a calculated one from the Alexandria database"}, "values": {"plasma_frequency_eV": 4.67, "rms_fermi_velocity_1e5_m_per_s": 6.77, "resistivity_times_mean_free_path_1e-16_ohm_m2": 15.6, "lowest_plasma_frequency_eV": 3.85, "highest_plasma_frequency_eV": 5.02, "resistivity_times_mean_free_path_along_best_axis_1e-16_ohm_m2": 13.6, "resistivity_times_mean_free_path_along_worst_axis_1e-16_ohm_m2": 22.5}, "ground_state": {"method": "r²SCAN", "program": "dft", "energy_above_hull_meV_per_atom": 13, "magnetic_order": "none"}, "notes_on_the_results": {"notes": ["The plasma frequency is 5.02 eV in the ab plane and 3.85 along c, with a root mean square of 4.67. On their own k-mesh, these sums have 0.41 states per eV and atom at the Fermi level.", "The resistivity times λ is 13.6 × 10⁻¹⁶ Ω m² in the ab plane and 22.5 along c, with a harmonic mean of 15.6."]}, "run_times": {"this_property": ["r²SCAN single point with band energies (10 atoms, 196 k-points, bands at 40 k-points): 29 s on 4 vCPUs (AMD EPYC).", "r²SCAN single point with band energies, 4 runs (10 atoms, 196 k-points): from 14 s (bands at 105 k-points) to 39 s (bands at 320 k-points) on 16 vCPUs (AMD EPYC), summing to 1.9 min.", "BoltzTraP2, band interpolation and Boltzmann transport, 3 runs (10 atoms, 6 bands): from 4 s (40 irreducible k-points) to 5 s (228 irreducible k-points) on 4 vCPUs (AMD EPYC), summing to 14 s.", "Together these used 33 vCPU-minutes."]}}